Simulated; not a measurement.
{"formula": "Zr3NiAs2", "space_group": "Pnma", "property": "plasma frequency and Fermi velocity", "method": {"name": "r²SCAN", "program": "The DFT code and BoltzTraP2 26.3.1", "known_error": "In our tests on 28 metals, its plasma frequencies missed the measured ones by 13% in the median and were mostly too high, most of all in the magnets Fe and FeSn, at 1.7 and 2.6 times the measured."}, "notes": ["BoltzTraP2 interpolated the bands from 1494 irreducible k-points. The sums over the Fermi surface are at 300 K, without spin–orbit coupling. The plasma frequency is Drude's, unscreened. All electrons are taken to have one mean free path λ, which isn't calculated. Correlations that make electrons heavier are left out."], "structure": {"cell": {"a": 10.796, "b": 3.777, "c": 10.573}, "sites": [["Zr", "4c", 0.0502, 0.25, 0.1198], ["Zr", "4c", 0.2156, 0.25, 0.788], ["Zr", "4c", 0.3796, 0.25, 0.0623], ["Ni", "4c", 0.1272, 0.25, 0.3763], ["As", "4c", 0.3093, 0.25, 0.4977], ["As", "4c", 0.4784, 0.25, 0.8097]], "relaxed_in": "r²SCAN", "starting_structure": "a calculated one from the Alexandria database"}, "values": {"plasma_frequency_eV": 2.6, "rms_fermi_velocity_1e5_m_per_s": 3.06, "resistivity_times_mean_free_path_1e-16_ohm_m2": 23.7, "lowest_plasma_frequency_eV": 1.61, "highest_plasma_frequency_eV": 3.43, "resistivity_times_mean_free_path_along_best_axis_1e-16_ohm_m2": 13.4, "resistivity_times_mean_free_path_along_worst_axis_1e-16_ohm_m2": 59.1}, "ground_state": {"method": "r²SCAN", "program": "dft", "energy_above_hull_meV_per_atom": 19, "magnetic_order": "none"}, "notes_on_the_results": {"notes": ["The plasma frequency is 3.43 eV along b, 2.43 along c and 1.61 along a, with a root mean square of 2.60. On their own k-mesh, these sums have 0.49 states per eV and atom at the Fermi level.", "The resistivity times λ is 13.4 × 10⁻¹⁶ Ω m² along b, 28.3 along c and 59.1 along a, with a harmonic mean of 23.7."]}, "run_times": {"this_property": ["r²SCAN single point with band energies, 10 runs (24 atoms, 108 k-points): from 17 s (bands at 40 k-points) to 4.3 min (bands at 747 k-points) on 16 vCPUs (Intel Xeon), summing to 18 min.", "BoltzTraP2, band interpolation and Boltzmann transport, 5 runs (24 atoms): from 2 s (10 bands, 40 irreducible k-points) to 11 s (11 bands, 1,494 irreducible k-points) on 4 vCPUs (AMD EPYC), summing to 20 s.", "Together these used 4.9 vCPU-hours."]}}